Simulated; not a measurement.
{"formula": "PmTiSbO6", "space_group": "P-31c", "property": "relaxed structure and formation energy", "method": {"name": "r²SCAN", "program": "our DFT code", "known_error": "On compounds of trivalent lanthanides with 4f in the core in our tests, it missed measured volumes by 1.5% and five formation enthalpies by 0.1 eV per atom on average. Its competing phases and elements may have used any of our builds. Put on one zero, their energies agreed within 0.13 meV per atom in nine of ten, but about one magnetic run in fifty ended in another state."}, "notes": ["A learned potential took the relaxation's first steps, and DFT finished it. No distortion of lower symmetry was looked for, except any that an order of spins or orbitals brings, so the crystal may be unstable against one.", "The values with spin–orbit coupling rest on a further run, with no atom moved. All the others leave it out.", "The hull is built from a list of measured and predicted phases of these elements, in the same method. Most of those were relaxed by a learned potential and then loosely by DFT, which in a few left the potential's cell as it was.", "The density takes Pm's mass number as 145.", "Pm is calculated as trivalent, with its 4f electrons held in the core, so their moment and levels are left out. Its PAW file is pslibrary's, regenerated with an added f projector that was set by agreement with VASP.", "Holding 4f in the core leaves false steps in formation energy from one lanthanide to the next. In our tests against measurement, and relative to La₂O₃, the sesquioxides in plain r²SCAN are bound too weakly by 0.4 eV for each Pr, 0.25 for Nd and 0.1 for Sm, and too strongly by up to 0.1 for Tb to Er and 0.2 for Tm. Gd's and Lu's, with 4f in the valence, are 0.15 and 0.2 too weak on that scale. The steps are smaller in alloys. The energy above the hull mostly cancels these steps. A frozen 4f shell overstates the lanthanides' contraction. In our r²SCAN tests against measured cells, insulators' volumes were typically 2% too large with Pr or Nd and 1 to 2% too small with Dy to Tm, against 0.5% too large with Y, La or Lu.", "Promethium has no stable isotope, so this crystal is radioactive.", "The gap in r²SCAN is usually too narrow, but the 4f levels that are left out, above all Pr's and Tb's, can really lie inside a wide gap, and make the real one narrower still.", "Its values with spin–orbit coupling are our DFT code's without it, plus the changes that VASP finds in r²SCAN, since our DFT code can't add it with our PAW files that hold 4f electrons in the core."], "structure": {"cell": {"a": 5.202, "c": 10.065}, "sites": [["Pm", "2b", 0, 0, 0], ["Ti", "2c", "1/3", "2/3", 0.25], ["Sb", "2d", "2/3", "1/3", 0.25], ["O", "12i", 0.002, 0.3698, 0.1421]], "relaxed_in": "r²SCAN", "before_relaxation": {"source": "a calculated one from the Alexandria database", "space_group": "P-31c", "cell": {"a": 5.252, "c": 10.13}, "sites": [["Pm", "2b", 0, 0, 0], ["Ti", "2c", "1/3", "2/3", 0.25], ["Sb", "2d", "2/3", "1/3", 0.25], ["O", "12i", 0.003, 0.3689, 0.1415]]}}, "values": {"formation_energy_eV_per_atom": -2.816, "energy_above_hull_meV_per_atom": 9, "band_gap_eV": 3.54, "gap_is_direct": false, "least_direct_gap_eV": 3.6, "density_g_per_cm3": 5.78, "volume_Å3_per_atom": 13.1, "magnetic_order_without_4f_moments": "none", "formation_energy_with_spin_orbit_eV_per_atom": -2.809, "band_gap_with_spin_orbit_eV": 3.54, "least_direct_gap_with_spin_orbit_eV": 3.59, "dimensions_of_bonding": 3, "is_polar": false, "nearest_neighbours_Å": {"Ti–O": 1.97, "Sb–O": 1.98, "Pm–O": 2.39}, "neighbours": {"Pm": "6 O at 2.39 Å [PmO₆ octahedron]", "Ti": "6 O at 1.97 Å [TiO₆ octahedron, angles 81 to 94°]", "Sb": "6 O at 1.98 Å [SbO₆ octahedron, angles 81 to 94°]", "O": "1 Ti at 1.97 Å, 1 Sb at 1.98 Å (Ti–O–Sb 99°) and 1 Pm at 2.39 Å"}, "shortest_distances_of_other_pairs_Å": {"Ti–Sb": 3.0, "Pm–Ti": 3.92, "Pm–Sb": 3.92}, "lowest_mixture_of_other_formulas": [{"formula": "PmSbO4", "space_group": "P2_1/c", "share_of_atoms": 0.667, "formation_energy_eV_per_atom": -2.574, "structure_is_by_analogy": true}, {"formula": "TiO2", "space_group": "I4_1/amd", "share_of_atoms": 0.333, "formation_energy_eV_per_atom": -3.326, "structure_is_from": "the Materials Project"}], "energy_above_that_mixture_meV_per_atom": 9}, "notes_on_the_results": {"notes": ["Through its 6 O, Pm shares corners with 6 Ti and 6 Sb. Through its 6 O, Ti shares edges with 3 Sb, and corners with 6 Pm. Through its 6 O, Sb shares edges with 3 Ti, and corners with 6 Pm.", "The formation energy is relative to double hcp Pm, ω-Ti (lower in r²SCAN than its usual form), rhombohedral Sb and O₂ molecules.", "The TiO₂ in the mixture lies 14 meV per atom below its usual form, which is in space group P4_2/mnm (COD 9001681).", "Another structure of this formula, one built by analogy with a form of LaTiSbO₆, in space group P312, is level with the crystal, and has nearly the same volume.", "No moments survive from a start with parallel spins.", "The band gap is indirect, from a point near k = (0.38, 0, 0) to Γ. The least direct gap lies at Γ. Here k is in the reciprocal axes of the conventional cell.", "In VASP's r²SCAN, the gap with spin–orbit coupling is 3.54 eV, against 3.54 eV without it."]}, "run_times": {"relaxation_and_ground_state": ["The learned potential PET-OMat, first guess at the structure, which DFT may not use (18 atoms): 11 s on 4 vCPUs (AMD EPYC).", "Our DFT code, r²SCAN single point, 2 runs (18 atoms): 7 s (196 k-points) and 13 s (48 k-points, spin-polarised) on 4 vCPUs.", "Our DFT code, r²SCAN relaxation (18 atoms, 48 k-points, 6 steps): 14 s on 4 vCPUs (Intel Xeon).", "Our DFT code, r²SCAN single point with band energies, 2 runs (18 atoms, 48 k-points): 4 s (bands at 15 k-points) and 6 s (bands at 36 k-points) on 4 vCPUs (AMD EPYC)."]}}